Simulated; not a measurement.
{"subject": "A step of wet etching: the Ge–H bond of Ge(OH)₃–H, attacked in water by HF, with 3 further water molecules", "context": "The molecule can be a dissolved product of etching. The etchant is met in dilute HF. Clusters and etchants are crossed systematically, so this needn't be a workable etch, and one step's rate isn't a film's etch rate.", "cluster_smiles": "[OH][Ge:1]([OH])([OH])[H:2]", "etchant_smiles": "[FH:3]", "numbered_atoms": "1 is the centre, 2 leaves it, and 3 or an atom like it attacks. Protons on N, O, S and halogens are free to move, so the names are of the starting forms.", "total_charge": 0, "method": {"search": "A learned potential (OrbMol-v2), with a correction for the solvent that we fitted to DFT, searched at random for the complexes, intermediates and saddles, with protons passing directly or by way of the other molecules. It kept only paths on which the named etchant breaks the named bond, though a water may bind the centre too, and which leave the cluster's other bonds whole. So an attack by another of the molecules, on another bond or on a capping group may be faster. Most of that search ran on a quicker network that we taught to copy the potential, which then refined the lowest. All structures are closed shells, so no path by way of radicals, or of the solid's own electrons and holes, was searched.", "structures_and_vibrations": "B3LYP-D4 in PySCF, in a C-PCM continuum of water with SMD's radii (but at least 2 Å for metals), then converged the lowest candidates, followed each saddle downhill to both its ends by relaxations in short steps, and gave the vibrations, by differences of its forces. Its basis is def2-SVP on H to F, and def2-TZVP on heavier atoms without the main groups' f functions, with diffuse functions on N, chalcogens and halogens. Every structure, vibration and energy here is from DFT or beyond. ", "energies": "Final energies are single points by PySCF, in the def2-TZVPD basis with density fitting, in SMD's continuum of water at 25 °C, with SMD18's radii for Br and I and at least 2 Å for each metal. Elements past Kr have def2's scalar-relativistic core potentials, and there is no other relativity, no spin–orbit coupling and no counterpoise correction. The second continuum is C-PCM, with 1.2 times the van der Waals radii (1.32 Å for H, and at least 2.4 Å for metals) and no surface tensions. The values in a vacuum are on the same structures. There most ions with two or more negative charges don't bind their last electrons, which only the basis holds in. CCSD(T) is a composite estimate of its basis limit in a vacuum, with ωB97M-V's solvation energy added: Hartree–Fock in quadruple zeta, MP2's correlation extrapolated from triple and quadruple zeta (both by PySCF), and Psi4's DLPNO-CCSD(T) less its local MP2 in triple zeta, with its normal cut-offs, but for a tight one on pairs and looser ones on triples. The bases are jun-cc-pV(n+d)Z for H, B to F and Al to Cl, cc-pwCVnZ for the d block, and aug-cc-pwCVnZ less its highest diffuse shell for the heavier p block, with core potentials from Cu on. The d block's outer cores and the heavier p block's d shells are correlated, and other cores are frozen. On 14 small reactions of ours, the local approximation was 0.014 eV (0.6% of their mean size) from canonical CCSD(T) on average, and at most 0.04 eV (3%), and bound every complex a little too weakly.", "charges_and_bond_orders": "Charges, Wiberg's bond orders (both in intrinsic atomic orbitals) and frontier levels are ωB97M-V's in SMD. Atoms are numbered by their lines in that point's own structure, and angles are in degrees.", "free_energies": "A free energy adds to each method's energy the zero-point and thermal terms of a rigid rotor and harmonic oscillator, with Grimme's free-rotor entropy for soft modes, at 1 mol/L. Each state is the lowest arrangement that was found for it, with no symmetry number or entropy of conformers, so values are for one bond. Changes of conformer and of hydrogen bonds, the moves of protons away from an intermediate's centre or within the reactants' and products' complexes, and a metal's uptake of water are all taken to be fast.", "barriers_and_rates": "The barrier is the largest rise in free energy along the path, from the separate reactants, their complex, or any intermediate that is reached before that rise's top. B3LYP-D4, with estimated thermal terms, judges which minima off the path are so reached. But where such a minimum seemed deep enough to raise the barrier, and its way in lay within about 30 kJ/mol of that top, ωB97M-V at 25 °C settles it for all methods. Every method's barrier is along the path that is lowest by ωB97M-V, which needn't be its own lowest. Rates are Eyring's, with no tunnelling or recrossing. The continuum is that of pure water at 25 °C at every temperature, which is a rough stand-in for a hot or concentrated bath, and its own entropy is counted in the energy. Bringing molecules together costs a gas's entropy here, so a barrier from the separate reactants probably grows too fast with temperature, by roughly 15 kJ/mol in 100 K, and these rates give no reliable activation energy."}, "known_errors": "These calculations missed their check against measurements, in every method. On 31 measured rates of molecules in water, ωB97M-V's barriers are 13 kJ/mol (17%) off on average, which is over a hundredfold in rate. It orders 49 of 53 clearly different pairs of molecules' rates rightly, but its differences are about as far off as the measured ones are large. Against 19 etch rates of Si, Ge and their compounds, each taken as one site's barrier, it's 27 kJ/mol (30%) off, and orders only 16 of 21 clear pairs rightly, so it doesn't predict selectivities. Its 22 activation energies are 30 kJ/mol (51%) too low on average. No molecule tested an oxidation, fluoride's attack on Si, or any bond of Si or Ge but Si–O, and nothing tested HfO₂, ZrO₂, a low-k film or any III–V compound but AlN. For bonds of Ge, ωB97M-V rightly makes SiGe slower than Si in TMAH, but with a barrier 40 kJ/mol (46%) too high. That of Ge in H₂O₂ is 57 (83%) too high, which wrongly makes it slower than Si there, though it really etches far faster. In our own tests, three new searches in place of the one, with an earlier and less thorough way of following them up, moved 102 barriers by 4 kJ/mol (6%) on average, 13 of them by over 10, and by at most 26. Converging and vibrating the structures again in a triple-zeta basis on every atom moved 21 smaller cases' barriers by 1.2 kJ/mol (1.4%) on average, and by at most 4. The forces leave out the grid's response. Adding it, on a finer grid, moved 34 structures' free energies by 0.3 kJ/mol on average (0.4% of a typical barrier), and by at most 3.", "separate_reactants": {"about": "The zero of every level is the cluster alone at 1 mol/L, and the etchant together with its waters at 1 mol/L, each in the continuum.", "cluster": {"centre": "Ge2", "centre's_charge": 1.52, "centre's_neighbours": [{"atoms": "Ge2–H6", "group": "H, which leaves", "length_ang": 1.523, "bond_order": 0.88, "charge": -0.11}, {"atoms": "Ge2–O1", "group": "OH", "length_ang": 1.789, "bond_order": 0.76, "charge": -0.88, "hydrogen_bonds_accepted": 0, "angle_from_the_leaving_atom": 116}, {"atoms": "Ge2–O3", "group": "OH", "length_ang": 1.794, "bond_order": 0.77, "charge": -0.89, "hydrogen_bonds_accepted": 0, "angle_from_the_leaving_atom": 107}, {"atoms": "Ge2–O4", "group": "OH", "length_ang": 1.79, "bond_order": 0.76, "charge": -0.89, "hydrogen_bonds_accepted": 0, "angle_from_the_leaving_atom": 115}], "highest_filled_eV": -11.353, "lowest_empty_eV": 0.874}, "etchant_with_its_waters": {"molecules": "HF + 3 H₂O", "highest_filled_eV": -11.694}}, "mechanism": "associative: the centre takes a new group, and the bond breaks afterwards", "lowest_path_found": [{"point": "the reactants' complex", "molecules": "GeH₄O₃ + HF + 3 H₂O", "free_energy_at_25_C_kJ_per_mol": {"ωB97M-V": 23.2, "PBE0-D3(BJ)": 18.5, "r²SCAN-D4": 17.2, "LC-ωPBE-D3(BJ)": 25.5, "CCSD(T)": 25.5, "ωB97M-V in C-PCM": 22.2}, "energy_without_thermal_terms_by_ωB97M-V_kJ_per_mol": -38.1, "centre": "Ge2", "centre's_charge": 1.51, "centre's_neighbours": [{"atoms": "Ge2–H5", "group": "H, which leaves", "length_ang": 1.522, "bond_order": 0.89, "charge": -0.09}, {"atoms": "Ge2–O1", "group": "OH", "length_ang": 1.797, "bond_order": 0.73, "charge": -0.85, "hydrogen_bonds_accepted": 1, "angle_from_the_leaving_atom": 115}, {"atoms": "Ge2–O3", "group": "OH", "length_ang": 1.809, "bond_order": 0.71, "charge": -0.85, "hydrogen_bonds_accepted": 1, "angle_from_the_leaving_atom": 113}, {"atoms": "Ge2–O4", "group": "OH", "length_ang": 1.772, "bond_order": 0.82, "charge": -0.89, "hydrogen_bonds_accepted": 0, "angle_from_the_leaving_atom": 110}]}, {"point": "saddle 1", "what": "Between the two ends of its descents, Ge2–F6 forms, H17 moves from F6 to O8 and H19 moves from O8 to O9.", "unstable_mode_per_cm": "133i", "that_mode_mostly_changes": ["Ge2–F6", "F6–H17", "O9–H19", "O8–H17"], "free_energy_at_25_C_kJ_per_mol": {"ωB97M-V": 45.0, "PBE0-D3(BJ)": 44.0, "r²SCAN-D4": 34.6, "LC-ωPBE-D3(BJ)": 48.3, "CCSD(T)": 58.9, "ωB97M-V in C-PCM": 45.1}, "energy_without_thermal_terms_by_ωB97M-V_kJ_per_mol": -14.3, "centre": "Ge2", "centre's_charge": 1.48, "centre's_neighbours": [{"atoms": "Ge2–H5", "group": "H, which leaves", "length_ang": 1.518, "bond_order": 0.88, "charge": -0.1}, {"atoms": "Ge2–O1", "group": "OH", "length_ang": 1.81, "bond_order": 0.72, "charge": -0.84, "hydrogen_bonds_accepted": 1, "angle_from_the_leaving_atom": 121}, {"atoms": "Ge2–O3", "group": "OH", "length_ang": 1.818, "bond_order": 0.7, "charge": -0.85, "hydrogen_bonds_accepted": 1, "angle_from_the_leaving_atom": 119}, {"atoms": "Ge2–O4", "group": "OH", "length_ang": 1.828, "bond_order": 0.7, "charge": -0.91, "hydrogen_bonds_accepted": 0, "angle_from_the_leaving_atom": 101}, {"atoms": "Ge2–F6", "group": "F", "length_ang": 2.257, "bond_order": 0.21, "charge": -0.62, "hydrogen_bonds_accepted": 1, "angle_from_the_leaving_atom": 79}], "other_changing_bonds": [{"atoms": "F6–H17", "length_ang": 1.257, "bond_order": 0.31}, {"atoms": "O8–H17", "length_ang": 1.114, "bond_order": 0.52}, {"atoms": "O8–H19", "length_ang": 1.048, "bond_order": 0.61}, {"atoms": "O9–H19", "length_ang": 1.478, "bond_order": 0.22}]}, {"point": "intermediate 1", "what": "an adduct", "molecules": "GeH₄O₃F⁻ + H₃O⁺ + 2 H₂O", "free_energy_at_25_C_kJ_per_mol": {"ωB97M-V": 43.1, "PBE0-D3(BJ)": 40.7, "r²SCAN-D4": 30.0, "LC-ωPBE-D3(BJ)": 46.5, "CCSD(T)": 60.3, "ωB97M-V in C-PCM": 39.5}, "energy_without_thermal_terms_by_ωB97M-V_kJ_per_mol": -25.0, "centre": "Ge2", "centre's_charge": 1.5, "centre's_neighbours": [{"atoms": "Ge2–H5", "group": "H, which leaves", "length_ang": 1.531, "bond_order": 0.86, "charge": -0.14}, {"atoms": "Ge2–O1", "group": "OH", "length_ang": 1.838, "bond_order": 0.66, "charge": -0.82, "hydrogen_bonds_accepted": 1, "angle_from_the_leaving_atom": 123}, {"atoms": "Ge2–O3", "group": "OH", "length_ang": 1.894, "bond_order": 0.57, "charge": -0.89, "hydrogen_bonds_accepted": 1, "angle_from_the_leaving_atom": 97}, {"atoms": "Ge2–O4", "group": "OH", "length_ang": 1.83, "bond_order": 0.68, "charge": -0.85, "hydrogen_bonds_accepted": 1, "angle_from_the_leaving_atom": 121}, {"atoms": "Ge2–F6", "group": "F", "length_ang": 1.931, "bond_order": 0.42, "charge": -0.69, "hydrogen_bonds_accepted": 0, "angle_from_the_leaving_atom": 89}]}, {"point": "saddle 2", "what": "Between the two ends of its descents, Ge2–H5 breaks and H19 moves from O9 to H5.", "unstable_mode_per_cm": "389i", "that_mode_mostly_changes": ["O9–H19"], "free_energy_at_25_C_kJ_per_mol": {"ωB97M-V": 121.3, "PBE0-D3(BJ)": 115.9, "r²SCAN-D4": 98.8, "LC-ωPBE-D3(BJ)": 127.2, "CCSD(T)": 135.7, "ωB97M-V in C-PCM": 116.9}, "energy_without_thermal_terms_by_ωB97M-V_kJ_per_mol": 66.9, "centre": "Ge2", "centre's_charge": 1.74, "centre's_neighbours": [{"atoms": "Ge2–H5", "group": "H₂, which leaves", "length_ang": 1.858, "bond_order": 0.26, "charge": -0.16}, {"atoms": "Ge2–O1", "group": "OH", "length_ang": 1.784, "bond_order": 0.77, "charge": -0.86, "hydrogen_bonds_accepted": 0, "angle_from_the_leaving_atom": 84}, {"atoms": "Ge2–O3", "group": "OH", "length_ang": 1.793, "bond_order": 0.73, "charge": -0.84, "hydrogen_bonds_accepted": 1, "angle_from_the_leaving_atom": 86}, {"atoms": "Ge2–O4", "group": "OH", "length_ang": 1.794, "bond_order": 0.73, "charge": -0.83, "hydrogen_bonds_accepted": 1, "angle_from_the_leaving_atom": 86}, {"atoms": "Ge2–F6", "group": "F", "length_ang": 1.809, "bond_order": 0.55, "charge": -0.61, "hydrogen_bonds_accepted": 0, "angle_from_the_leaving_atom": 177}], "other_changing_bonds": [{"atoms": "H5–H19", "length_ang": 0.879, "bond_order": 0.58}, {"atoms": "O9–H19", "length_ang": 1.474, "bond_order": 0.23}]}, {"point": "the products' complex", "molecules": "GeH₅O₄F + H₂ + 2 H₂O", "free_energy_at_25_C_kJ_per_mol": {"ωB97M-V": -6.4, "PBE0-D3(BJ)": 5.2, "r²SCAN-D4": -14.6, "LC-ωPBE-D3(BJ)": 0.3, "CCSD(T)": 6.8, "ωB97M-V in C-PCM": -12.5}, "energy_without_thermal_terms_by_ωB97M-V_kJ_per_mol": -44.9, "centre": "Ge2", "centre's_charge": 1.78, "centre's_neighbours": [{"atoms": "Ge2–H5", "group": "H₂, which leaves", "length_ang": 3.552, "bond_order": 0, "charge": -0.01}, {"atoms": "Ge2–O1", "group": "OH", "length_ang": 1.787, "bond_order": 0.75, "charge": -0.88, "hydrogen_bonds_accepted": 0}, {"atoms": "Ge2–O3", "group": "OH₂", "length_ang": 2.01, "bond_order": 0.39, "charge": -0.7, "hydrogen_bonds_accepted": 0}, {"atoms": "Ge2–O4", "group": "OH", "length_ang": 1.802, "bond_order": 0.71, "charge": -0.84, "hydrogen_bonds_accepted": 1}, {"atoms": "Ge2–F6", "group": "F", "length_ang": 1.842, "bond_order": 0.51, "charge": -0.64, "hydrogen_bonds_accepted": 0}, {"atoms": "Ge2–O7", "group": "OH", "length_ang": 1.788, "bond_order": 0.75, "charge": -0.88, "hydrogen_bonds_accepted": 0}]}], "barrier": {"at_25_C_kJ_per_mol": {"ωB97M-V": 121.3, "PBE0-D3(BJ)": 115.9, "r²SCAN-D4": 98.8, "LC-ωPBE-D3(BJ)": 127.2, "CCSD(T)": 135.7, "ωB97M-V in C-PCM": 116.9}, "range_over_the_methods_kJ_per_mol": 36.9, "that_range_as_percent_of_ωB97M-V's_barrier": 30, "by_ωB97M-V_it_runs": "from the separate reactants to saddle 2", "its_parts_by_ωB97M-V_kJ_per_mol": {"energy_in_a_vacuum": 41.7, "the_continuum": 25.3, "zero_point_energy": 4.7, "thermal_enthalpy": -0.5, "minus_T_times_entropy": 50.2}, "the_same_rise_by_the_structures'_B3LYP-D4_kJ_per_mol": 129.4}, "rates": [{"celsius": 25, "barrier_by_ωB97M-V_kJ_per_mol": 121.3, "log10_of_the_rate_per_second_with_1_mol_per_L_of_etchant": {"ωB97M-V": -8.5, "PBE0-D3(BJ)": -7.5, "r²SCAN-D4": -4.5, "LC-ωPBE-D3(BJ)": -9.5, "CCSD(T)": -11.0, "ωB97M-V in C-PCM": -7.7}, "log10_of_the_dilute_rate_constant_from_the_separate_reactants_by_ωB97M-V_L_per_mol_s": -8.5}, {"celsius": 80, "barrier_by_ωB97M-V_kJ_per_mol": 131.0, "log10_of_the_rate_per_second_with_1_mol_per_L_of_etchant": {"ωB97M-V": -6.5, "PBE0-D3(BJ)": -5.7, "r²SCAN-D4": -3.2, "LC-ωPBE-D3(BJ)": -7.4, "CCSD(T)": -8.6, "ωB97M-V in C-PCM": -5.9}}], "another_path": {"mechanism": "associative: the centre takes a new group, and the bond breaks afterwards", "points": ["the reactants' complex", {"point": "saddle 3", "what": "Between the two ends of its descents, Ge2–F6 forms, H14 moves from O7 to O8, H15 moves from F6 to O7 and H17 moves from O8 to O3.", "unstable_mode_per_cm": "599i", "that_mode_mostly_changes": ["O8–H14", "O7–H14"], "free_energy_at_25_C_kJ_per_mol": {"ωB97M-V": 48.8, "PBE0-D3(BJ)": 47.8, "r²SCAN-D4": 36.0, "LC-ωPBE-D3(BJ)": 50.6, "CCSD(T)": 65.3, "ωB97M-V in C-PCM": 53.0}, "energy_without_thermal_terms_by_ωB97M-V_kJ_per_mol": 1.3, "centre": "Ge2", "centre's_charge": 1.48, "centre's_neighbours": [{"atoms": "Ge2–H5", "group": "H, which leaves", "length_ang": 1.526, "bond_order": 0.86, "charge": -0.14}, {"atoms": "Ge2–O1", "group": "OH", "length_ang": 1.811, "bond_order": 0.72, "charge": -0.9, "hydrogen_bonds_accepted": 0, "angle_from_the_leaving_atom": 125}, {"atoms": "Ge2–O3", "group": "OH", "length_ang": 1.825, "bond_order": 0.68, "charge": -0.84, "hydrogen_bonds_accepted": 1, "angle_from_the_leaving_atom": 119}, {"atoms": "Ge2–O4", "group": "OH", "length_ang": 1.858, "bond_order": 0.65, "charge": -0.93, "hydrogen_bonds_accepted": 0, "angle_from_the_leaving_atom": 96}, {"atoms": "Ge2–F6", "group": "F", "length_ang": 2.067, "bond_order": 0.31, "charge": -0.65, "hydrogen_bonds_accepted": 1, "angle_from_the_leaving_atom": 85}], "other_changing_bonds": [{"atoms": "O3–H17", "length_ang": 1.543, "bond_order": 0.18}, {"atoms": "F6–H15", "length_ang": 1.468, "bond_order": 0.18}, {"atoms": "O7–H14", "length_ang": 1.204, "bond_order": 0.42}, {"atoms": "O7–H15", "length_ang": 1.025, "bond_order": 0.65}, {"atoms": "O8–H14", "length_ang": 1.214, "bond_order": 0.41}, {"atoms": "O8–H17", "length_ang": 1.027, "bond_order": 0.66}]}, {"point": "intermediate 2", "what": "an adduct", "molecules": "GeH₅O₃F + 3 H₂O", "free_energy_at_25_C_kJ_per_mol": {"ωB97M-V": 11.9, "PBE0-D3(BJ)": 14.8, "r²SCAN-D4": 7.9, "LC-ωPBE-D3(BJ)": 17.9, "CCSD(T)": 23.8, "ωB97M-V in C-PCM": 4.5}, "energy_without_thermal_terms_by_ωB97M-V_kJ_per_mol": -51.4, "centre": "Ge2", "centre's_charge": 1.52, "centre's_neighbours": [{"atoms": "Ge2–H5", "group": "H, which leaves", "length_ang": 1.521, "bond_order": 0.87, "charge": -0.12}, {"atoms": "Ge2–O1", "group": "OH", "length_ang": 1.808, "bond_order": 0.71, "charge": -0.84, "hydrogen_bonds_accepted": 1, "angle_from_the_leaving_atom": 121}, {"atoms": "Ge2–O3", "group": "OH₂", "length_ang": 2.081, "bond_order": 0.36, "charge": -0.71, "hydrogen_bonds_accepted": 0, "angle_from_the_leaving_atom": 87}, {"atoms": "Ge2–O4", "group": "OH", "length_ang": 1.805, "bond_order": 0.72, "charge": -0.84, "hydrogen_bonds_accepted": 1, "angle_from_the_leaving_atom": 123}, {"atoms": "Ge2–F6", "group": "F", "length_ang": 1.86, "bond_order": 0.5, "charge": -0.65, "hydrogen_bonds_accepted": 0, "angle_from_the_leaving_atom": 96}]}, {"point": "saddle 4", "what": "Between the two ends of its descents, Ge2–H5 breaks, H14 moves from O3 to O7, H18 moves from O7 to O9 and H19 moves from O9 to H5.", "unstable_mode_per_cm": "599i", "that_mode_mostly_changes": ["O9–H19", "H5–H19"], "free_energy_at_25_C_kJ_per_mol": {"ωB97M-V": 128.1, "PBE0-D3(BJ)": 122.0, "r²SCAN-D4": 102.7, "LC-ωPBE-D3(BJ)": 133.1, "CCSD(T)": 143.1, "ωB97M-V in C-PCM": 130.6}, "energy_without_thermal_terms_by_ωB97M-V_kJ_per_mol": 75.5, "centre": "Ge2", "centre's_charge": 1.7, "centre's_neighbours": [{"atoms": "Ge2–H5", "group": "H₂, which leaves", "length_ang": 1.813, "bond_order": 0.32, "charge": -0.19}, {"atoms": "Ge2–O1", "group": "OH", "length_ang": 1.793, "bond_order": 0.75, "charge": -0.87, "hydrogen_bonds_accepted": 0, "angle_from_the_leaving_atom": 85}, {"atoms": "Ge2–O3", "group": "OH", "length_ang": 1.795, "bond_order": 0.73, "charge": -0.85, "hydrogen_bonds_accepted": 1, "angle_from_the_leaving_atom": 87}, {"atoms": "Ge2–O4", "group": "OH", "length_ang": 1.79, "bond_order": 0.75, "charge": -0.87, "hydrogen_bonds_accepted": 0, "angle_from_the_leaving_atom": 91}, {"atoms": "Ge2–F6", "group": "F", "length_ang": 1.83, "bond_order": 0.52, "charge": -0.61, "hydrogen_bonds_accepted": 1, "angle_from_the_leaving_atom": 176}], "other_changing_bonds": [{"atoms": "H5–H19", "length_ang": 0.92, "bond_order": 0.5}, {"atoms": "O9–H19", "length_ang": 1.363, "bond_order": 0.3}]}, "the products' complex"], "barrier_at_25_C_kJ_per_mol": {"ωB97M-V": 128.1, "PBE0-D3(BJ)": 122.0, "r²SCAN-D4": 102.7, "LC-ωPBE-D3(BJ)": 133.1, "CCSD(T)": 143.1, "ωB97M-V in C-PCM": 130.6}}, "net_reaction": {"about": "That bond's reaction with the neutral reagent, between separate molecules in the continuum with no explicit water, each at 1 mol/L but for water, which is pure. Against eight measured equilibria, ωB97M-V's net reactions are 28 kJ/mol (109%) too favourable for the four in which HF replaces a borate's OH, and 6 (47%) off on average for the rest. Against the NBS tables (Wagman et al., J. Phys. Chem. Ref. Data 11, Suppl. 2, 1982), ωB97M-V in SMD hydrates a lone HF 14 kJ/mol (43%) too weakly, and a water 4 kJ/mol (16%) too strongly, which by itself makes the side with HF too high.", "smiles": "F + [OH][GeH]([OH])[OH] >> [H][H] + [OH][Ge]([OH])([OH])[F]", "free_energy_at_25_C_kJ_per_mol": {"ωB97M-V": -36.8, "PBE0-D3(BJ)": -30.9, "r²SCAN-D4": -46.0, "LC-ωPBE-D3(BJ)": -34.2, "CCSD(T)": -32.6, "ωB97M-V in C-PCM": -42.1}, "energy_without_thermal_terms_by_ωB97M-V_kJ_per_mol": -30.7}, "other_saddles_or_held_points": {"about": "These are the structures' own B3LYP-D4 energies, with no thermal terms, above the reactants' complex. None is on the paths above.", "list": [{"between": ["the products' complex", "a side reaction's product"], "is_a_saddle": true, "energy_kJ_per_mol": 122.4, "changing_bonds_ang": ["Ge–H 1.84", "H–H 0.90", "O–H 1.40"]}, {"between": ["the reactants' complex", "the products' complex"], "is_a_saddle": true, "energy_kJ_per_mol": 142.5, "changing_bonds_ang": ["Ge–H 1.84", "H–H 0.92", "O–H 1.36"]}]}, "starts_in_the_search": 8525, "series": ["Ge–H, with OH or SiH₃ on the centre, in which what changes is the number of SiH₃ groups on the centre", "Ge–H, with OH or GeH₃ on the centre, in which what changes is the number of GeH₃ groups on the centre", "Ge(OH)₃–H with each etchant"], "structures_ang": {"the separate cluster": ["O 0.919 1.041 0.982", "Ge -0.116 0.253 -0.247", "O 0.685 -1.227 -0.869", "O -1.485 -0.182 0.819", "H 1.737 1.402 0.603", "H -0.473 1.106 -1.458", "H 0.963 -1.829 -0.159", "H -2.231 -0.564 0.329"], "the reactants' complex": ["O -0.679 1.533 -1.300", "Ge 0.185 0.208 -2.154", "O -0.714 -1.266 -1.616", "O 1.825 0.215 -1.483", "H 0.232 0.344 -3.669", "F -1.999 -0.429 2.196", "O 1.680 -0.003 1.244", "O -0.384 -1.785 1.041", "O -0.368 1.762 1.453", "H -1.599 1.640 -1.594", "H -0.531 -2.037 -2.179", "H -1.326 -1.036 1.698", "H 2.423 0.089 1.859", "H 1.844 0.132 -0.495", "H 1.040 0.729 1.450", "H 0.463 -1.298 1.194", "H -0.545 -1.675 0.068", "H -1.031 1.139 1.809", "H -0.518 1.738 0.480"], "saddle 1": ["O 1.608 0.152 0.545", "Ge 1.311 -1.110 -0.717", "O -0.323 -0.919 -1.491", "O 2.370 -0.392 -2.023", "H 1.912 -2.499 -0.598", "F 0.054 -1.967 0.950", "O 0.286 2.553 0.171", "O -1.751 -0.673 1.773", "O -1.883 0.904 -0.184", "H 1.231 -0.139 1.392", "H 0.840 1.749 0.317", "H 2.186 0.548 -2.178", "H -0.208 -0.672 -2.423", "H -1.390 0.280 -0.775", "H 0.354 3.059 0.995", "H -2.564 -1.203 1.839", "H -0.923 -1.321 1.407", "H -1.219 1.617 -0.011", "H -1.891 0.032 1.010"], "intermediate 1": ["O -0.149 1.664 0.461", "Ge -1.596 0.539 0.593", "O -1.279 0.049 -1.209", "O -1.213 -1.152 1.178", "H -3.041 1.010 0.404", "F -1.683 1.073 2.446", "O 1.398 -1.815 0.810", "O 1.966 0.425 -0.288", "O 0.967 -0.048 -2.579", "H -0.032 2.117 1.312", "H -1.995 -0.512 -1.542", "H -1.358 -1.188 2.138", "H 0.057 -0.008 -2.154", "H 0.434 -1.638 0.983", "H 1.796 -1.970 1.681", "H 1.842 -0.483 0.183", "H 1.177 0.990 0.055", "H 1.004 0.696 -3.200", "H 1.707 0.251 -1.271"], "saddle 2": ["O 3.070 -0.654 -0.530", "Ge 1.664 0.125 0.245", "O 0.652 -0.819 1.385", "O 1.007 1.648 -0.439", "H 0.712 -0.727 -1.103", "F 2.684 0.916 1.513", "O -1.966 -1.650 1.178", "O -1.670 2.099 -0.928", "O -1.626 -0.590 -1.300", "H 2.820 -1.198 -1.294", "H 0.936 -0.659 2.302", "H 1.422 2.416 -0.010", "H -0.715 2.030 -0.692", "H -1.018 -1.428 1.330", "H -2.009 -2.618 1.209", "H -2.113 2.377 -0.112", "H -1.790 0.382 -1.174", "H -1.897 -1.013 -0.444", "H -0.162 -0.636 -1.136"], "the products' complex": ["O 1.262 -1.275 0.010", "Ge 0.766 -0.105 -1.246", "O -0.954 -1.144 -1.268", "O -0.178 1.347 -0.749", "H 1.609 0.839 2.073", "F 2.371 0.799 -1.232", "O 0.861 -0.505 -2.986", "O -1.419 1.157 1.711", "O -2.147 -1.342 0.997", "H 2.155 -1.062 0.325", "H -1.434 -1.245 -0.366", "H 0.400 2.127 -0.730", "H -1.609 -0.817 -1.908", "H 1.649 -0.095 -3.377", "H -1.730 -2.017 1.555", "H -0.947 1.290 0.854", "H -0.723 1.203 2.384", "H -1.906 -0.468 1.406", "H 1.973 1.313 2.545"], "saddle 3": ["O -0.985 0.314 -2.703", "Ge -0.243 -0.623 -1.343", "O -0.508 0.156 0.286", "O -1.632 -1.856 -1.260", "H 0.868 -1.657 -1.505", "F 1.283 0.756 -1.539", "O 3.053 0.850 0.203", "O 1.435 0.431 1.939", "O -2.696 -0.721 1.724", "H -0.403 1.059 -2.922", "H -1.311 -0.201 0.739", "H -2.502 -1.431 -1.227", "H 3.444 1.739 0.247", "H 2.313 0.686 1.139", "H 2.392 0.848 -0.580", "H 1.272 1.210 2.497", "H 0.614 0.322 1.332", "H -2.894 -1.644 1.499", "H -3.498 -0.236 1.472"], "intermediate 2": ["O -1.729 0.800 -0.614", "Ge -0.163 1.643 -0.940", "O 0.309 1.331 1.063", "O 1.243 0.554 -1.248", "H 0.000 3.131 -0.667", "F -0.533 1.814 -2.754", "O 2.159 -1.706 0.021", "O 0.300 -1.100 1.952", "O -2.096 -1.582 0.710", "H -2.267 0.791 -1.424", "H 0.287 0.379 1.441", "H 1.345 0.424 -2.205", "H -0.215 1.883 1.666", "H 3.079 -1.556 0.288", "H 1.889 -0.880 -0.447", "H 0.999 -1.455 1.352", "H -0.553 -1.420 1.566", "H -2.071 -2.299 0.058", "H -1.983 -0.753 0.184"], "saddle 4": ["O 2.755 0.045 -0.737", "Ge 1.086 0.483 -0.252", "O 0.152 -0.626 0.806", "O 0.260 1.896 -0.977", "H 0.577 -0.566 -1.641", "F 1.724 1.517 1.115", "O -2.493 -0.875 0.229", "O 0.758 0.209 3.373", "O -1.602 -0.872 -2.247", "H 2.762 -0.550 -1.503", "H 0.320 -0.430 1.762", "H -0.204 1.665 -1.797", "H 1.383 -0.352 3.858", "H -1.565 -0.751 0.554", "H -2.970 -0.076 0.500", "H 1.315 0.863 2.910", "H -1.874 -0.070 -2.725", "H -2.074 -0.843 -1.357", "H -0.308 -0.666 -1.871"]}, "run_times": ["search by a learned potential (OrbMol-v2) plus a model of solvation, 2 runs (11 to 19 atoms): 238 to 846 s each on 16 vCPUs (AMD EPYC).", "convergence of saddles, with the descents to their ends, by B3LYP-D4 in C-PCM water, in PySCF, 5 runs (19 atoms): 300 to 963 s each on 8 vCPUs (AMD EPYC).", "relaxation of the lowest candidates by B3LYP-D4 in C-PCM water, in PySCF, 4 runs (19 atoms): 190 to 272 s each on 8 vCPUs (AMD EPYC).", "vibrations by B3LYP-D4 in C-PCM water, in PySCF, 8 runs (19 atoms): 240 to 328 s each on 16 vCPUs (AMD EPYC, Intel Xeon).", "def2-TZVPD single points in PySCF, in four functionals in SMD water, and in ωB97M-V also in C-PCM and a vacuum, 14 runs (2 to 19 atoms): 5 to 395 s each on 4 vCPUs (AMD EPYC, Intel Xeon).", "search by a learned potential (OrbMol-v2) plus a model of solvation, 4 runs (2 to 8 atoms): 11 to 183 s each on 4 vCPUs (AMD EPYC).", "relaxation of the lowest candidates by B3LYP-D4 in C-PCM water, in PySCF, 5 runs (2 to 11 atoms): 12 to 117 s each on 4 vCPUs (AMD EPYC).", "vibrations by B3LYP-D4 in C-PCM water, in PySCF, 5 runs (2 to 11 atoms): 4 to 113 s each on 4 vCPUs (AMD EPYC)."]}